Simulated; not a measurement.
{"material": "amorphous SiO₂/largely crystalline HfO₂ with an oxide layer of 50% Ag and 50% Tl", "family": "dipole layers between amorphous silica and largely crystalline hafnia", "design": {"dopant": "Ag", "codopant": "Tl", "share": 50}, "added_cations_1e14_per_cm2": {"Ag": 3.63, "Tl": 3.63}, "method": "Learned potentials made this structure. NEP89 quenched the two films, and PET-MAD relaxed them, and then, with every mass set to 25 u, melted the middle of the stack at 5000 K, held it at 3200 K for 4.5 ps, cooled it to 1400 K in 9 ps and then to 100 K, and relaxed it. r²SCAN at 500 eV (PAW, Γ point, dipole correction) then relaxed it for up to 12 steps, towards 0.12 eV/Å. Atoms tagged 0 stayed where the potentials put them, and those tagged 2 moved as one body. The undoped stacks' and crystalline oxides' values were calculated beforehand in the DFT code, with the same PAW files. A threshold shift is the vacuum step of a blank, which is the same stack with a layer of HfO₂, less this stack's.", "check_against_measurements": "This method missed its check: for six elements, differences between mean shifts were 0.32 V off, where 0.25 was allowed and predicting no change gives 0.44. That supports a large change's direction, and not its size. The other quantities are unchecked. No measured shift was compared for Ag. No measured shift was compared for Tl.", "limits": "There is no silicon channel, gate metal or fixed charge, and the layer was put at the interface by hand. The potentials have no explicit long-range electrostatics. PET-MAD's energies favour large dipoles more than r²SCAN's do, so it probably exaggerates differences between layers. The slab's free faces can set its gap. The melt's height is fixed by an assumed volume for each oxide, which the added thickness mostly repeats.", "note": "This is one small glass. Its step scatters from glass to glass by 0.6 to 1.2 V, depending on the layer, so only the mean of many is a prediction. A state's shares are as the DFT code divides it among the atoms, and another division would give other shares.", "zero_of_the_shifts": "The blank only adds HfO₂ to HfO₂, which should shift nothing, yet its vacuum step lies 0.26 ± 0.05 V from that of the stack with no layer, for an unknown cause. So the zero of these shifts is unsure by about that much, and those from the blank were mostly more negative than the measured ones.", "threshold_shift_of_all_cells_V": {"mean": -0.949, "standard_error": 0.081, "cells": 123, "mean_from_the_stack_with_no_layer": -0.672}, "r2SCAN": {"vacuum_step_hafnia_less_silica_eV": 0.653, "slab_gap_eV": 1.954, "highest_filled_state_shares": {"Si": 0.0, "O": 0.9, "Hf": 0.04, "Tl": 0.05, "Ag": 0.01}, "lowest_empty_state_shares": {"Si": 0.01, "O": 0.28, "Hf": 0.02, "Tl": 0.33, "Ag": 0.37}, "threshold_shift_V": -2.585, "largest_force_left_eV_per_angstrom": 0.113, "dopants": {"Ag": {"effective_coordination_number": 2.76, "oxygen_bond_angstrom": 2.257, "share_of_its_oxygens_on_Si": 0.12, "share_of_its_oxygens_on_Hf": 0.88}, "Tl": {"effective_coordination_number": 3.12, "oxygen_bond_angstrom": 2.579, "share_of_its_oxygens_on_Si": 0.31, "share_of_its_oxygens_on_Hf": 0.75}}, "Si_O_Si_bridges": 46, "oxygens_on_one_Si": 4, "O_O_bonds": 0}, "structure_from_the_learned_potentials": {"cell_angstrom": [10.5, 10.5, 29.0], "elements": "Si O O O O Si Si O O O Si O Si O O Si Si O Si Si O O O O O O O Si O O Si O O O O O O O Si O Si Si O O Si O Si O O O O Si O O O O Si O O O Si O O Si O O Si O O Si Si Si O Hf Hf O O O O O O O O Hf O Hf O O O O O Hf O Hf O Hf O O O O O Hf Hf O O Hf Hf O O O O O Hf Hf O O O O Hf Hf O O O O Hf Hf O O O O Hf Hf O O Hf Hf O Hf Hf O O O Hf O O Tl Ag Tl Ag Ag Tl O Tl Ag O O", "tags": "000001011011011100101010101100101100001101100101011011011110000110100100221222121111112221212121122121112212111222111122122112111222222112212211111111111111", "positions_angstrom": [[2.89, 8.423, 5.892], [7.888, 6.806, 6.24], [8.286, 2.009, 7.219], [9.665, 8.575, 5.744], [4.387, 8.602, 5.317], [7.906, 1.712, 13.662], [6.776, 9.222, 8.774], [4.243, 3.394, 9.891], [0.23, 4.576, 12.584], [8.072, 8.752, 7.91], [0.295, 9.743, 12.353], [0.299, 5.798, 10.302], [1.938, 3.24, 6.959], [7.326, 10.462, 9.694], [8.652, 6.457, 13.356], [9.202, 5.713, 10.012], [1.843, 8.073, 8.433], [3.144, 2.26, 6.48], [8.389, 7.555, 12.208], [1.388, 6.0, 6.434], [6.253, 2.098, 10.65], [4.971, 0.527, 5.727], [1.806, 9.071, 12.384], [1.742, 9.541, 5.535], [8.652, 4.436, 10.909], [8.966, 5.626, 8.428], [8.484, 6.996, 10.678], [9.59, 3.588, 11.971], [0.643, 9.047, 7.892], [0.4, 2.81, 6.655], [0.467, 1.302, 10.197], [2.182, 4.626, 6.196], [4.194, 7.96, 11.78], [8.78, 3.037, 13.228], [7.006, 9.18, 5.482], [5.868, 2.868, 6.171], [1.496, 6.551, 7.965], [10.315, 5.756, 6.136], [2.584, 7.948, 11.54], [6.055, 8.229, 9.86], [8.16, 8.385, 6.315], [6.782, 0.633, 11.074], [7.835, 0.787, 12.28], [10.125, 0.452, 6.264], [8.85, 5.644, 6.805], [2.078, 1.652, 10.252], [0.329, 9.528, 6.354], [2.215, 8.142, 9.984], [4.987, 1.571, 8.231], [10.248, 2.44, 11.08], [2.056, 6.532, 12.132], [9.874, 1.693, 7.236], [0.196, 10.378, 10.864], [5.539, 10.197, 11.576], [2.157, 7.042, 5.457], [6.835, 8.068, 12.367], [5.634, 8.578, 11.389], [2.268, 4.175, 11.102], [9.567, 8.654, 12.417], [5.635, 9.435, 7.647], [4.702, 1.822, 6.638], [6.578, 3.609, 8.533], [3.113, 8.473, 7.509], [1.226, 5.301, 11.534], [8.466, 0.888, 14.911], [1.97, 3.516, 8.544], [2.651, 3.147, 9.94], [10.328, 1.296, 8.721], [8.047, 4.34, 6.341], [5.536, 2.65, 9.31], [7.188, 3.207, 7.063], [5.518, 9.542, 6.033], [3.38, 2.127, 21.856], [10.379, 0.657, 23.249], [0.823, 5.153, 17.145], [6.875, 2.126, 21.86], [5.124, 4.614, 23.625], [5.13, 7.055, 23.676], [4.998, 3.128, 19.948], [5.131, 9.864, 23.622], [8.735, 8.809, 19.782], [5.256, 0.094, 18.328], [5.099, 8.536, 20.063], [3.489, 4.31, 18.926], [2.08, 5.938, 18.562], [8.717, 2.492, 18.575], [10.376, 4.654, 21.668], [10.374, 7.378, 21.863], [10.384, 9.906, 21.664], [9.462, 6.321, 16.816], [1.632, 9.861, 23.62], [3.56, 10.246, 17.408], [3.377, 4.655, 21.67], [1.457, 2.078, 18.107], [10.377, 2.129, 21.862], [6.692, 9.7, 19.502], [4.485, 5.92, 19.536], [3.378, 7.376, 21.866], [8.625, 4.614, 23.624], [10.245, 1.248, 19.066], [6.882, 7.374, 21.857], [9.884, 6.952, 14.914], [5.585, 2.173, 18.334], [0.884, 5.676, 15.246], [1.632, 1.802, 23.672], [3.38, 0.656, 23.247], [3.342, 7.518, 19.451], [8.623, 7.058, 23.683], [7.221, 2.78, 17.311], [10.169, 9.381, 17.581], [8.596, 3.633, 20.066], [3.384, 9.9, 21.665], [6.878, 5.908, 23.252], [8.626, 3.244, 22.151], [6.929, 8.586, 17.831], [3.425, 8.303, 17.702], [2.249, 3.788, 17.08], [4.927, 4.027, 17.527], [6.876, 0.659, 23.251], [8.627, 8.494, 22.148], [7.319, 1.099, 19.265], [1.625, 4.61, 23.624], [8.631, 9.867, 23.616], [4.278, 9.918, 15.522], [10.142, 10.272, 15.457], [1.627, 8.492, 22.148], [8.644, 8.553, 15.67], [0.568, 8.511, 14.906], [1.958, 0.097, 18.676], [5.125, 1.807, 23.678], [5.126, 3.246, 22.15], [5.13, 8.492, 22.149], [1.621, 7.053, 23.678], [6.878, 9.904, 21.667], [10.373, 5.906, 23.254], [8.756, 7.999, 17.71], [1.921, 3.186, 19.75], [1.628, 3.244, 22.148], [3.374, 5.906, 23.256], [10.279, 3.49, 17.63], [8.625, 1.807, 23.678], [6.879, 4.652, 21.669], [0.243, 9.858, 19.488], [1.521, 8.343, 20.051], [6.428, 2.423, 13.828], [6.181, 4.604, 12.546], [5.093, 0.928, 14.431], [6.777, 5.66, 19.357], [6.457, 9.269, 15.59], [2.653, 8.736, 14.929], [10.052, 5.816, 19.8], [0.203, 0.287, 13.544], [2.383, 2.649, 14.841], [5.671, 3.516, 15.612], [3.569, 1.79, 17.644], [0.955, 1.053, 16.245]]}, "structure_after_r2SCAN": {"cell_angstrom": [10.5, 10.5, 29.0], "elements": "Si O O O O Si Si O O O Si O Si O O Si Si O Si Si O O O O O O O Si O O Si O O O O O O O Si O Si Si O O Si O Si O O O O Si O O O O Si O O O Si O O Si O O Si O O Si Si Si O Hf Hf O O O O O O O O Hf O Hf O O O O O Hf O Hf O Hf O O O O O Hf Hf O O Hf Hf O O O O O Hf Hf O O O O Hf Hf O O O O Hf Hf O O O O Hf Hf O O Hf Hf O Hf Hf O O O Hf O O Tl Ag Tl Ag Ag Tl O Tl Ag O O", "tags": "000001011011011100101010101100101100001101100101011011011110000110100100221222121111112221212121122121112212111222111122122112111222222112212211111111111111", "positions_angstrom": [[2.89, 8.423, 5.892], [7.888, 6.806, 6.24], [8.286, 2.009, 7.219], [9.665, 8.575, 5.744], [4.387, 8.602, 5.317], [7.708, 1.718, 13.685], [6.776, 9.222, 8.774], [4.208, 3.358, 9.91], [0.13, 4.533, 12.573], [8.072, 8.752, 7.91], [0.17, 9.715, 12.366], [0.225, 5.844, 10.341], [1.938, 3.24, 6.959], [7.319, 10.436, 9.721], [8.417, 6.398, 13.223], [9.141, 5.724, 10.016], [1.843, 8.073, 8.433], [3.144, 2.26, 6.48], [8.245, 7.552, 12.117], [1.388, 6.0, 6.434], [6.268, 2.106, 10.63], [4.971, 0.527, 5.727], [1.682, 9.061, 12.403], [1.742, 9.541, 5.535], [8.584, 4.439, 10.868], [8.966, 5.626, 8.428], [8.354, 7.01, 10.585], [9.461, 3.57, 11.963], [0.643, 9.047, 7.892], [0.4, 2.81, 6.655], [0.396, 1.287, 10.233], [2.182, 4.626, 6.196], [4.1, 7.98, 11.758], [8.555, 3.052, 13.172], [7.006, 9.18, 5.482], [5.868, 2.868, 6.171], [1.496, 6.551, 7.965], [10.315, 5.756, 6.136], [2.484, 7.959, 11.569], [5.973, 8.232, 9.807], [8.16, 8.385, 6.315], [6.714, 0.624, 11.077], [7.688, 0.728, 12.344], [10.125, 0.452, 6.264], [8.85, 5.644, 6.805], [2.002, 1.668, 10.294], [0.329, 9.528, 6.354], [2.162, 8.139, 9.989], [4.987, 1.571, 8.231], [10.127, 2.408, 11.09], [1.984, 6.525, 12.154], [9.874, 1.693, 7.236], [0.118, 10.351, 10.86], [5.397, 10.235, 11.452], [2.157, 7.042, 5.457], [6.732, 8.148, 12.292], [5.516, 8.615, 11.323], [2.205, 4.206, 11.082], [9.476, 8.574, 12.36], [5.635, 9.435, 7.647], [4.702, 1.822, 6.638], [6.578, 3.609, 8.533], [3.113, 8.473, 7.509], [1.139, 5.296, 11.562], [8.299, 0.989, 14.97], [1.97, 3.516, 8.544], [2.607, 3.143, 9.964], [10.328, 1.296, 8.721], [8.047, 4.34, 6.341], [5.523, 2.658, 9.317], [7.188, 3.207, 7.063], [5.518, 9.542, 6.033], [2.726, 2.079, 21.709], [9.726, 0.609, 23.102], [0.238, 5.14, 17.073], [6.222, 2.079, 21.713], [4.471, 4.566, 23.479], [4.477, 7.008, 23.53], [4.37, 3.102, 19.816], [4.478, 9.816, 23.475], [8.104, 8.775, 19.595], [4.581, 0.053, 18.119], [4.458, 8.518, 19.893], [2.904, 4.301, 18.857], [1.474, 5.941, 18.442], [8.083, 2.458, 18.388], [9.723, 4.607, 21.522], [9.72, 7.33, 21.716], [9.731, 9.858, 21.518], [8.935, 6.304, 16.651], [0.978, 9.813, 23.473], [2.789, 10.331, 17.172], [2.723, 4.608, 21.523], [0.831, 2.074, 18.081], [9.724, 2.082, 21.716], [6.022, 9.67, 19.301], [3.85, 5.935, 19.443], [2.724, 7.328, 21.719], [7.972, 4.566, 23.477], [9.57, 1.176, 18.823], [6.228, 7.326, 21.71], [9.524, 7.016, 14.838], [4.958, 2.113, 18.215], [0.552, 5.779, 15.236], [0.978, 1.755, 23.525], [2.727, 0.609, 23.1], [2.711, 7.54, 19.301], [7.97, 7.011, 23.537], [6.581, 2.722, 17.127], [9.698, 9.287, 17.474], [7.956, 3.575, 19.893], [2.73, 9.853, 21.518], [6.224, 5.86, 23.106], [7.972, 3.196, 22.004], [6.364, 8.582, 17.614], [2.737, 8.358, 17.529], [1.644, 3.76, 17.017], [4.327, 4.043, 17.415], [6.223, 0.611, 23.104], [7.974, 8.446, 22.001], [6.662, 1.071, 19.1], [0.972, 4.563, 23.478], [7.978, 9.819, 23.47], [3.628, 9.969, 15.337], [9.873, 10.21, 15.434], [0.973, 8.444, 22.001], [8.246, 8.567, 15.512], [0.286, 8.513, 14.862], [1.378, 0.145, 18.757], [4.472, 1.76, 23.532], [4.473, 3.199, 22.004], [4.477, 8.444, 22.003], [0.968, 7.005, 23.531], [6.224, 9.856, 21.521], [9.719, 5.859, 23.107], [8.197, 7.981, 17.565], [1.259, 3.202, 19.665], [0.975, 3.197, 22.002], [2.721, 5.858, 23.109], [9.673, 3.426, 17.457], [7.972, 1.759, 23.531], [6.225, 4.604, 21.522], [-0.352, 9.833, 19.391], [0.875, 8.278, 19.911], [6.2, 2.352, 13.821], [6.122, 4.62, 12.697], [4.734, 0.946, 14.443], [6.146, 5.627, 19.211], [5.822, 9.168, 15.493], [2.468, 7.887, 15.235], [9.414, 5.793, 19.689], [-0.053, 0.271, 13.515], [2.31, 2.806, 14.966], [5.266, 3.607, 15.519], [2.961, 1.832, 17.601], [0.877, 0.773, 16.239]]}, "run_times": ["melt and quench of 2 cells with the learned potential PET-MAD, 64 runs (156 atoms): 1,989 to 6,281 s each on 4 vCPUs (AMD EPYC, Intel Xeon).", "r²SCAN relaxation, 124 runs (156 atoms): 122 to 889 s each on 16 vCPUs (AMD EPYC, Intel Xeon).", "HSE06 single point, 4 runs (156 atoms): 450 to 810 s each on 16 vCPUs (AMD EPYC, Intel Xeon)."]}